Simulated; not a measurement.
{"formula": "Sc2RuSnC", "space_group": "P4/mmm", "property": "Bader charges", "method": {"name": "r²SCAN, with Bader's analysis of the density", "program": "our DFT code", "known_error": "In our tests on over 100 crystals, our DFT code's and VASP's mean charges of an element differed by 0.01 e in the median, and by about 0.3 e at most, in perchlorates, where our DFT code's match a calculation with all the electrons."}, "notes": ["A Bader charge is not an oxidation state: in a salt it's usually smaller, and in an alloy it also counts how the atoms share the space.", "Our own script averages the atoms' charges, and gives any maximum of the density on a bond between two like atoms of a non-metal or metalloid to those atoms.", "Electrons between the atoms, as in an electride, count as an atom's unless the density has a maximum there.", "The values leave out spin–orbit coupling."], "structure": {"cell": {"a": 4.565, "c": 3.988}, "sites": [["Sc", "2e", 0, 0.5, 0.5], ["Ru", "1a", 0, 0, 0], ["Sn", "1c", 0.5, 0.5, 0], ["C", "1b", 0, 0, 0.5]], "relaxed_in": "r²SCAN", "starting_structure": "a calculated one from the Alexandria database"}, "values": {"mean_charges_e": {"Sc": 1.57, "Ru": -0.36, "Sn": -1.13, "C": -1.65}, "mean_basin_volumes_Å3": {"Sc": 10.7, "Ru": 20.2, "Sn": 29.2, "C": 12.3}}, "ground_state": {"method": "r²SCAN", "program": "our DFT code", "energy_above_hull_meV_per_atom": 99, "magnetic_order": "none"}, "run_times": {"this_property": ["Our DFT code, r²SCAN single point with Bader charges (5 atoms, 1,024 k-points): 26 s on 4 vCPUs (Intel Xeon)."]}}